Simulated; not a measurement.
{"subject": "Diffusion of one C adatom on Nb(100)", "series": ["Adatoms on Nb(100), in which the adatom changes", "C adatoms on metals' bcc (100) faces, in which the substrate's metal changes"], "substrate": "The cell has Nb₉₆ and one adatom, in 13.17 × 13.17 Å at 90°, and is 23.7 Å high. It was cut from the bcc crystal (a = 3.294 Å in r²SCAN+rVV10), and its lowest 32 atoms are held. The clean slab was relaxed in each semilocal method, also from one random shake, which found nothing lower by over 0.02 eV. No other reconstruction was tried, whatever the real face does.", "method": {"r²SCAN+rVV10": "Plane-wave PAW in the DFT code, with a cutoff of 450 eV (the middle of a smooth one), 3 × 3 k-points centred on Γ, Gaussian smearing of 0.15 eV extrapolated to zero, and a dipole correction. Sites and saddles were run without spin, unless a test of each found a lower magnetic state. Each site and saddle is converged to 0.03 eV/Å on DFT's own forces, and each saddle's DFT curvature along its path is negative or nearly zero, unless a doubt says otherwise. Forces had an SCF tolerance of 1e-6 eV an atom, which is looser than the default. Each energy had the default, and the program's search for lower electronic states.", "PBEsol": "Converged in the same way at its own lattice constant (-0.7%), with a cutoff of 420 eV. Its points began at r²SCAN+rVV10's, and it had no search of its own for other sites or paths.", "RPBE": "Converged in the same way at its own lattice constant (+1.1%), with a cutoff of 420 eV. Its points began at r²SCAN+rVV10's, and it had no search of its own for other sites or paths.", "search": "The learned potential PET-MAD-S v1.6.0, corrected to this case's 14 r²SCAN+rVV10 points, proposed the structures. From 5 unlike places it found 2 sites and traced 3 paths between sites. Exchange with the surface's atoms isn't covered. Every energy here is DFT's, but which sites a saddle joins, and the stability of each point in other directions, rest on that corrected potential.", "left_out": "The energies have no zero-point or thermal part, and no spin–orbit coupling. The cell is neutral, and the surface has no defects but those named."}, "known_errors": ["Against 87 measured barriers on flat faces, mostly of metals, r²SCAN+rVV10's median error is 26% (0.08 eV), more often too high than too low, which misses our mark of 20%. Between cases that share an adatom or a substrate and differ by over 0.1 eV, it has the right order in 169 of 186 pairs, with a mean error of 47% of the mean difference. The measurements have errors too, and those of different laboratories sometimes differ severalfold. On the 67 that all three have, the median errors are 25% in r²SCAN+rVV10, 26% in PBEsol and 19% in RPBE.", "Against 26 measured adsorption energies of metal atoms, nearly all on metals, r²SCAN+rVV10's median error is 26% (0.53 eV; always guessing the measured median gives 15%), and it binds too strongly in 21. That misses our mark of 10%.", "A harder search from other starts, begun on another potential, was made for 24 random cases of this sort. It changed none of 31 barriers by over 0.03 eV, and 2 more had a value in only one of the searches. Rearranged structures are only met by chance, and it met one over 0.1 eV below the usual search's lowest in 1 of those cases. In one its lowest site was 1.6 eV (20%) higher.", "In 15 random cases on flat metals, two more layers with a finer k-mesh and more vacuum changed barriers by a mean of 0.01 eV (2% of their mean size) and at most 0.03 eV, and adsorption energies by a mean of 0.04 eV (1% or less of their mean size) and at most 0.14 eV. In 1 case the larger cell gave no barrier. In one more the two cells' lowest sites were unlike structures, 2.8 eV apart.", "In 11 random cases on flat metals, a wider cell changed barriers by a mean of 0.01 eV (3% of their mean size) and at most 0.07 eV, and adsorption energies by a mean of 0.04 eV (1% of their mean size) and at most 0.11 eV. In one more the two cells' lowest sites were unlike structures, 1.1 eV apart."], "meanings": "An adsorption energy is from the clean slab and the free atom, and is negative where the atom binds. A barrier for hopping is the highest saddle on the lowest route that was found from the adatom's lowest site to a copy of it, less that site's energy. A structure counts as rearranged, and not as a site, if an atom of the slab has left its place, or if the adatom lies over 2 Å below where it would touch the slab from above (by covalent radii).", "energies_eV": {"barrier for hopping, in the easiest direction": {"r²SCAN+rVV10": 1.896, "PBEsol": 1.941, "RPBE": 1.827}, "adsorption energy": {"r²SCAN+rVV10": -9.526, "PBEsol": -10.066, "RPBE": -9.005}}, "agreement_between_methods": ["The barrier for hopping spans 0.114 eV among these 3 methods, or 6% of their mean size.", "The adsorption energy spans 1.061 eV among these 3 methods, or 11% of their mean size.", "They agree on the sign of each energy that more than one of them gives."], "rates_per_second": {"about": "At 25, 100, 250 and 400 °C, for crossing one copy of that saddle from the site that its barrier counts from, by transition-state theory with no tunnelling or recrossing. Every method takes r²SCAN+rVV10's prefactors, which treat the adatom alone, on a held slab, as a quantum harmonic oscillator. The prefactors haven't been checked against measurements, and an error of 0.1 eV in a barrier changes a rate 49-fold at 25 °C and 5.6-fold at 400 °C.", "hopping, in the easiest direction": {"prefactor": "1.7e13, 1.6e13, 1.5e13, 1.5e13 (from vibrations of 15.4, 15.4 and 15.5 THz at the site, and 14.3 and 18.0 THz across the saddle)", "r²SCAN+rVV10": "1.6e-19, 4.0e-13, 8.3e-6, 9.5e-2", "PBEsol": "2.7e-20, 9.9e-14, 3.1e-6, 4.4e-2", "RPBE": "2.3e-18, 3.4e-12, 3.8e-5, 3.1e-1", "fastest_over_slowest": "85, 35, 13, 7.1"}}, "routes_in_r²SCAN+rVV10": {"barrier for hopping, in the easiest direction": "Routes of this height span the whole plane. On the corrected potential one of them has 3 moves, of 1.6, 0.3 and 1.6 Å, and advances by (-3.3, 0.0) Å."}, "sites_and_saddles_in_r²SCAN+rVV10": {"lowest site": {"place": "a fourfold hollow", "nearest_neighbours_A": "4 Nb at 2.17, 1 Nb at 2.32", "height_over_the_clean_slab's_outermost_atom_A": 0.67, "most_displaced_atom_of_the_slab": "Nb, by 0.27 Å", "adatom's_Bader_charge_e": -1.72, "adatom's_Hirshfeld_moment_muB": 0.0, "change_in_the_work_function_eV": 0.03, "atoms_around_the_adatom_A": "C 0.00 0.00 0.00; Nb -1.49 1.49 -0.51; Nb 1.49 1.49 -0.51; Nb 1.49 -1.49 -0.51; Nb -1.49 -1.49 -0.51; Nb 0.00 0.00 -2.32; Nb 0.00 -3.27 -2.10; Nb 3.27 0.00 -2.10; Nb -3.27 0.00 -2.10; Nb 0.00 3.27 -2.10"}, "saddle of the hop": {"energy_over_the_lowest_site_eV": 1.896, "place": "0.6 Å from a bridge", "nearest_neighbours_A": "2 Nb at 2.04, 1 Nb at 2.13", "height_over_the_clean_slab's_outermost_atom_A": 0.38, "most_displaced_atom_of_the_slab": "Nb, by 0.39 Å", "adatom's_Bader_charge_e": -1.55, "adatom's_Hirshfeld_moment_muB": -0.01, "cell's_moment_muB": 0.76, "change_in_the_work_function_eV": 0.07, "adatom's_rough_share_of_the_motion_along_the_path": 0.68, "atoms_around_the_adatom_A": "C 0.00 0.00 0.00; Nb 0.76 1.90 -0.12; Nb 0.76 -1.90 -0.12; Nb -0.99 0.00 -1.89; Nb 2.20 0.00 -1.70; Nb -2.49 1.55 -0.40; Nb -2.49 -1.55 -0.40; Nb 0.64 1.66 -3.44; Nb 0.64 -1.66 -3.44; Nb -0.99 3.30 -1.83; Nb -0.99 -3.30 -1.83"}, "other site 1": {"energy_over_the_lowest_site_eV": 1.693, "place": "a bridge", "nearest_neighbours_A": "2 Nb at 2.00, 1 Nb at 2.11, 1 Nb at 2.31", "height_over_the_clean_slab's_outermost_atom_A": 0.2, "most_displaced_atom_of_the_slab": "Nb, by 0.50 Å", "adatom's_Bader_charge_e": -1.58, "adatom's_Hirshfeld_moment_muB": 0.0, "change_in_the_work_function_eV": 0.04, "atoms_around_the_adatom_A": "C 0.00 0.00 0.00; Nb -1.97 -0.37 0.11; Nb 1.97 -0.38 0.11; Nb 0.00 1.47 -1.52; Nb 0.00 -1.76 -1.50; Nb -1.63 3.19 -0.23; Nb 1.63 3.19 -0.23; Nb 1.64 -0.15 -3.23; Nb -1.64 -0.15 -3.23; Nb 1.67 -3.44 -0.20; Nb -1.67 -3.44 -0.20; Nb 3.29 1.48 -1.62; Nb -3.29 1.48 -1.62; Nb 3.33 -1.82 -1.69; Nb -3.33 -1.82 -1.69"}}, "clean_surface": {"work_function_eV": {"r²SCAN+rVV10": 3.64, "PBEsol": 3.66, "RPBE": 3.39}, "top_layer's_d_band_centre_from_the_Fermi_level_eV": {"r²SCAN+rVV10": {"Nb": 0.66}}}, "free_atom": {"moment_muB": {"r²SCAN+rVV10": 2.0, "PBEsol": 2.0, "RPBE": 2.0}}, "run_times": ["r²SCAN+rVV10 relaxation of a bulk metal in the DFT code (1 atoms): 10 s on 8 vCPUs (AMD EPYC).", "r²SCAN+rVV10 relaxation of a clean slab (96 atoms): 1,505 s on 16 vCPUs (AMD EPYC).", "search for sites and paths on the learned potential PET-MAD-S v1.6.0 (97 atoms): 129 s on 8 vCPUs (Intel Xeon).", "r²SCAN+rVV10 single points that steer the search in the DFT code (97 atoms): 21 s on one H100.", "search for sites and paths on the learned potential PET-MAD-S v1.6.0, corrected to the DFT points so far, 3 runs (97 atoms): 114 to 300 s each on 8 vCPUs (AMD EPYC, Intel Xeon).", "r²SCAN+rVV10 points that settle a minimum, and its search for lower states, in the DFT code, 2 runs (97 atoms): 89 to 100 s each on one H100.", "r²SCAN+rVV10 points that settle a saddle, and its search for lower states, in the DFT code (97 atoms): 186 s on one H100.", "r²SCAN+rVV10 single point of a clean slab, with the search for lower states, in the DFT code (96 atoms): 2,869 s on 16 vCPUs (Intel Xeon).", "r²SCAN+rVV10 states of a free atom in the DFT code (1 atoms): 32 s on 8 vCPUs (AMD EPYC).", "r²SCAN+rVV10 single points for the adatom's vibrations in the DFT code, 2 runs (97 atoms): 38 to 80 s each on one H100.", "PBEsol relaxation of a bulk metal in the DFT code (1 atoms): 8 s on 8 vCPUs (AMD EPYC).", "PBEsol relaxation of a clean slab, 2 runs (96 atoms): 76 to 498 s each on 16 vCPUs (Intel Xeon).", "PBEsol single point of a clean slab, with the search for lower states, in the DFT code (96 atoms): 527 s on 16 vCPUs (Intel Xeon).", "PBEsol states of a free atom in the DFT code (1 atoms): 39 s on 8 vCPUs (AMD EPYC).", "PBEsol points that settle a minimum, and its search for lower states, in the DFT code (97 atoms): 34 s on one H100.", "PBEsol points that settle a saddle, and its search for lower states, in the DFT code (97 atoms): 62 s on one H100.", "RPBE relaxation of a bulk metal in the DFT code (1 atoms): 8 s on 8 vCPUs (AMD EPYC).", "RPBE relaxation of a clean slab, 2 runs (96 atoms): 34 to 669 s each on 16 vCPUs (AMD EPYC).", "RPBE single point of a clean slab, with the search for lower states, in the DFT code (96 atoms): 440 s on 16 vCPUs (AMD EPYC).", "RPBE states of a free atom in the DFT code (1 atoms): 84 s on 8 vCPUs (AMD EPYC 9755).", "RPBE points that settle a minimum, and its search for lower states, in the DFT code (97 atoms): 34 s on one H100.", "RPBE points that settle a saddle, and its search for lower states, in the DFT code (97 atoms): 60 s on one H100."]}